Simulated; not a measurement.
{"formula": "K2U7O22", "space_group": "Pbam", "property": "a calculation that gave no result", "of": {"calculation": "an absorption spectrum with spin–orbit coupling", "settings": {"gap": "HSE06", "wavelength": 589, "thickness": 500}}, "method": {"name": "an absorption spectrum with spin–orbit coupling, for the crystal as relaxed in r²SCAN", "program": "dft"}, "notes": ["The remaining notes are on the crystal's structure and ground state.", "Where empty 5f levels set the gap, that in r²SCAN can be far narrower than a hybrid functional's, and we haven't tested it against measurement.", "With spin–orbit coupling a gap in r²SCAN is usually too narrow, so it needn't be nearer the real one than the gap without."], "caution": "The crystal's structure or ground state is in some doubt; see the notes after the results.", "structure": {"cell": {"a": 6.957, "b": 19.675, "c": 7.262}, "sites": [["K", "4g", 0.1905, 0.3129, 0], ["U", "2b", 0, 0, 0.5], ["U", "4g", 0.2294, 0.044, 0], ["U", "4h", 0.023, 0.7839, 0.5], ["U", "4h", 0.0532, 0.5968, 0.5], ["O", "4e", 0, 0, 0.193], ["O", "4g", 0.1095, 0.1232, 0], ["O", "4g", 0.1647, 0.461, 0], ["O", "4h", 0.0689, 0.0938, 0.5], ["O", "4h", 0.163, 0.3262, 0.5], ["O", "4h", 0.193, 0.4867, 0.5], ["O", "4h", 0.205, 0.6929, 0.5], ["O", "8i", 0.0247, 0.7803, 0.251], ["O", "8i", 0.0805, 0.5928, 0.241]], "relaxed_in": "r²SCAN", "starting_structure": "a calculated one from the Materials Project"}, "ground_state": {"method": "r²SCAN", "program": "dft", "energy_above_hull_meV_per_atom": 9, "magnetic_order": "none"}, "notes_on_the_results": {"notes": ["It was stopped before it finished.", "The remaining notes are on the crystal's structure and ground state.", "The ground state's band edges weren't searched for again with spin–orbit coupling, so its gap with that may be too wide."]}, "run_times": {"this_calculation": ["r²SCAN single point (62 atoms, 12 k-points): 14 s on 16 vCPUs (Intel Xeon).", "r²SCAN+SOC single point with band energies (62 atoms, 12 k-points, with a search for the band edges over many further k-points): 3.1 min on 16 vCPUs (Intel Xeon).", "r²SCAN single point with independent-particle optics (62 atoms, 30 k-points, 240-point k-mesh for the optics, 618 bands): 12 min on 16 vCPUs (Intel Xeon).", "r²SCAN+SOC single point with independent-particle optics, out of memory (62 atoms, 30 k-points, 240-point k-mesh for the optics, 740 empty bands): 9 s on 16 vCPUs (Intel Xeon).", "Together these used 4.0 vCPU-hours."]}}